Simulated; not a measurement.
{"formula": "Cu2MoO4", "space_group": "Fddd", "property": "thermal expansion", "method": {"name": "harmonic phonons by finite displacements in r²SCAN", "program": "Our DFT code for the forces and phonopy 4.13 for the interpolation, with our own scripts for the force constants and sums", "known_error": "In our tests of r²SCAN, 11 of 136 crystals with a measured structure had an imaginary mode, and in 7 crystals whose lowest mode was at 20i to 73i cm⁻¹, VASP's lay within 9 cm⁻¹ of it."}, "notes": ["Wavevectors q are in the reciprocal axes of the conventional cell.", "The remaining notes are on the crystal's structure and ground state.", "r²SCAN binds monovalent Cu in oxides too weakly against divalent Cu and the metal, by about 0.1 eV for each Cu atom in our test against measurement. So it makes Cu₂O unstable against CuO and Cu, though the real one is stable.", "r²SCAN puts Cu's and Ag's filled d levels too high, so such a compound's gap is typically 0.8 to 1.5 eV too narrow, and can close."], "caution": "The crystal's structure or ground state is in some doubt; see the notes after the results.", "structure": {"origin_choice": 2, "cell": {"a": 8.917, "b": 9.26, "c": 9.949}, "sites": [["Cu", "16g", 0.125, 0.125, 0.4927], ["Mo", "8a", 0.125, 0.125, 0.125], ["O", "32h", -0.0133, 0.267, 0.4833]], "relaxed_in": "r²SCAN", "starting_structure": "a calculated one from the Open Quantum Materials Database"}, "values": {"mean_linear_expansion_at_300_K_1e-6_per_K": null}, "ground_state": {"method": "r²SCAN", "program": "our DFT code", "energy_above_hull_meV_per_atom": 52, "magnetic_order": "none"}, "notes_on_the_results": {"notes": ["No expansion was calculated, since the quasi-harmonic approximation needs every phonon to be real.", "There are imaginary modes at 2 of the 5 wavevectors that were calculated. The lowest calculated mode is 21i cm⁻¹ at the zone-boundary point q = (0, 0, 1). It has 45% of its kinetic energy on Cu, 33% on Mo and 22% on O. So the crystal would probably distort at 0 K, unless zero-point motion prevents it. Heat can make such a structure stable, which harmonic phonons can't show.", "The remaining notes are on the crystal's structure and ground state.", "The crystal's relaxation moved far from the starting structure."]}, "run_times": {"this_property": ["Our DFT code, r²SCAN single point (14 atoms, 128 k-points): 18 s on 4 vCPUs (AMD EPYC).", "Our DFT code, r²SCAN single point, 51 runs: from 13 s (14 atoms, 128 k-points) to 40 s (28 atoms, 64 k-points) on 16 vCPUs (AMD EPYC), summing to 21 min.", "Our DFT code, r²SCAN DFPT permittivity and Born charges with their ground state (14 atoms, 75 k-points, further k-points of its own for the field's response): 17 s on 16 vCPUs (AMD EPYC).", "phonopy, phonon spectrum and thermal properties from given force constants (14 atoms): 11 s on 4 vCPUs (Intel Xeon).", "phonopy, phonon density of states from given force constants (14 atoms): 5 s on 4 vCPUs (Intel Xeon).", "Together these used 5.6 vCPU-hours."]}}